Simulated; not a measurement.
{"property": "migration barrier of a dopant or an impurity", "host": "Si", "host_structure": "diamond-cubic", "guest": "O", "defect": "interstitial O", "charge": 0, "unpaired_electrons": 0, "choice_of_charge": "A rough first look in r²SCAN tried the charges +2, 0 and −2, and set aside +2 and −2, for which it had no lowest form that held its carriers. This one was taken as the only one left. It needn't be the stable one at a given Fermi level.", "definition": "The highest point of the lowest path that was found on which the guest can travel without end in at least one direction, counted from the defect's lowest form (a form is a relaxed local minimum), at a fixed charge and spin. As for diffusion in equilibrium, the path needn't pass through that form, though a guest that starts there has to get out of it first. The guest may take a host atom's site while that atom stays beside it (within 3.3 Å for the lowest form, unless the path has a lower one, and about 4.7 Å on the way, or 0.3 Å more in the larger cell). It leaves out the energy to form the defect, and any trapping at others.", "method": "Plane-wave PAW DFT in our DFT code, on the host's r²SCAN lattice, with the supercell fixed and all atoms free. Forms were relaxed from many starts and joined by climbing-image elastic bands, in r²SCAN at 420 eV, in 64 sites with 2×2×2 k-points. The search then went on from its low forms and hops in 216 sites with one mean-value k-point. In all it took 94 relaxations and 79 bands in r²SCAN. r²SCAN's barrier is from single points on the deciding structures, at 520 eV with 2×2×2 k-points. HSE06's adds to each of those the change from r²SCAN to HSE06 in the 64-site cell, where both relaxed the forms and the bands. HSE06 had no search of its own. The barrier has no spin polarisation. Single points at 420 eV, with the searches' k-points, then tested the lowest form and the highest saddle against r²SCAN's triplet and, if that lay under 2.5 eV above, against a start with opposite spins. Warnings about magnetism can come from those. There is no zero-point, thermal, spin–orbit or added dispersion term.", "known_errors": "Against measured barriers of interstitials, r²SCAN missed 13 in covalent semiconductors, mostly silicon, by 0.11 eV on average (at worst 0.75 too low); 5 of H, Li and He in TiO₂, SnO₂ and In₂O₃ by 0.42 eV on average (at worst 1.15 too low); and 10 loosely measured ones, most in nitrides, by 0.43 eV on average (at worst 1.15 too low). HSE06 did about as well. None was of a halogen or in HfO₂, ZrO₂ or Al₂O₃, and a measured barrier can include trapping or be along a harder direction. The search can miss a lower form or path. A second one, with other random starts and twice the effort, moved 3 of 97 barriers by over 0.1 eV. VASP, on the same structures, came within 0.02 eV of 18 r²SCAN barriers of closed-shell defects in hosts with a gap, on average, and 0.11 at worst.", "doubts": ["Some of these results are doubtful; see the notes after them."], "migration_barrier_eV": {"r2SCAN": 2.62, "HSE06": 2.77}, "r2SCAN_barrier_is_for_travel": "in all three dimensions", "directions": {"about": "These are r²SCAN's as relaxed, and those by extent count from form A. Directions and planes are in the conventional cell, and stand for their equivalents, which together may span more dimensions than one path does. All but the lowest had a lighter search, and so are upper bounds.", "r2SCAN_barriers_by_extent_of_travel_eV": {"in all three dimensions": 2.62}}, "path": {"about": "Structures and energies here are r²SCAN's as relaxed, before the final single points, and energies count from form A. A letter stands for all of a form's copies by symmetry, and a hop may be taken either way. Up to five of the lowest forms are listed, with those on the path. Other atoms than those named may lie well off their sites. A hop's end can differ from its form's energy, since with few k-points the copies do, and since nearly alike structures count as one form.", "forms": {"A": {"r2SCAN_energy_eV": 0.0, "is": "O between the sites. Nearest to the guest are 2 Si at 1.61 Å."}, "B": {"r2SCAN_energy_eV": 2.52, "is": "O between the sites. Nearest to the guest are 2 Si at 1.63 to 1.65 Å."}, "C": {"r2SCAN_energy_eV": 2.84, "is": "O between the sites, with a displaced Si atom 1.6 Å from it. Nearest to the guest are 2 Si at 1.63 to 1.65 Å."}, "D": {"r2SCAN_energy_eV": 3.3, "is": "O between the sites. Nearest to the guest are 2 Si at 1.72 Å."}}, "hops": [{"hop": 1, "between": ["A", "A"], "largest_moves": "O by 1.8 Å", "r2SCAN_energies_along_it_eV": [0.0, 0.0, 0.85, 2.62, 0.58, 0.13], "is_the_highest": true}], "a_sequence_of_hops_that_repeats": [1], "at_the_highest_saddle": "Nearest to the guest are 3 Si at 1.77 to 1.82 Å."}, "other_spins_with_energies_over_this_lowest_form": [{"unpaired_electrons": 2, "lowest_form_eV": {"r2SCAN_in_the_smaller_cell": 1.31}, "top_of_its_path_eV": {"r2SCAN_in_the_smaller_cell": 2.46}}], "r2SCAN_as_relaxed_by_sites_in_the_supercell_eV": {"64": 2.52, "216": 2.62, "64, for the larger cell's form and saddle": 2.52}, "structures": {"about": "The cells are the host's r²SCAN ones. The atoms are those within 4.5 Å of the guest, in Å from it, as r²SCAN relaxed them. The saddle needn't lie beside the lowest form.", "space_group": "Fd-3m (227)", "conventional_cell_ang": [[5.444, 0.0, 0.0], [0.0, 5.444, 0.0], [0.0, 0.0, 5.444]], "supercell_ang": [[0.0, -16.332, 0.0], [-16.332, 0.0, 0.0], [0.0, 0.0, -16.332]], "lowest_form": ["O 0.00 0.00 0.00", "Si -1.04 -0.94 -0.80", "Si 0.81 0.91 1.05", "Si 2.04 2.15 -0.49", "Si 0.51 -2.18 -2.02", "Si -2.28 0.63 -2.00", "Si 2.01 -0.66 2.29", "Si -0.78 2.11 2.27", "Si -2.25 -2.14 0.79", "Si 3.26 0.67 -1.87", "Si 1.89 -0.70 -3.24", "Si -0.81 2.00 -3.24", "Si 0.56 3.37 -1.87", "Si 3.26 -2.03 0.82", "Si 1.89 -3.41 -0.54", "Si -2.15 3.37 0.82", "Si -3.52 2.00 -0.54", "Si -0.80 -3.41 2.16", "Si 0.56 -2.04 3.54", "Si -3.52 -0.70 2.17", "Si -2.15 0.67 3.54"], "highest_saddle": ["O 0.00 0.00 0.00", "Si -0.02 1.77 -0.02", "Si -1.27 -0.19 -1.28", "Si 1.28 -0.18 1.28", "Si -2.75 -1.46 0.03", "Si 0.03 -1.46 -2.75", "Si -0.02 -1.46 2.76", "Si 2.76 -1.46 -0.03", "Si -1.38 -2.82 1.39", "Si 1.39 -2.82 -1.38", "Si -1.44 2.78 1.45", "Si 1.45 2.78 -1.44", "Si -2.61 1.28 -2.62", "Si 2.63 1.28 2.63", "Si -2.73 1.30 2.74", "Si 2.74 1.30 -2.73", "Si 0.01 -4.14 0.00", "Si -4.09 -0.06 1.37", "Si 1.37 -0.06 -4.09", "Si -1.36 -0.06 4.10", "Si 4.10 -0.06 -1.36"]}, "notes_on_the_results": {"doubts": ["At the highest saddle the closed shell isn't the lowest electronic state. With opposite spins free to part, and no net moment, a single point is lower in r²SCAN by 0.04 eV; in HSE06, on r²SCAN's structure in the smaller cell, by 0.16 eV; in HSE06, at its own highest saddle in the smaller cell, by 0.05 eV. The barrier as calculated is the closed shell's, and so may be too high."]}, "warnings_in_any_run_including_those_set_aside": {"cutoff_below_recommended": "The cutoff of 420 eV is below the recommended 500 eV.", "lost_moment": "An atom or the cell lost its initial magnetic moment.", "changed_spin": "The magnetic moment of an atom or the cell changed by 0.0 Bohr magnetons between two SCF runs.", "neb_electronic_states": "The barrier may be based on energies from two different electronic states.", "excitonic_instability": "At the last end point: This calculation may have missed a lower-energy state that has a band gap or unpaired electrons.", "gap_may_close": "The band gap may be spurious or overestimated because this calculation uses exact exchange with too few k-points."}, "run_times": ["a first look at one charge, with several r²SCAN relaxations side by side, in our DFT code (65 atoms): 323 s on 16 vCPUs (AMD EPYC).", "a stretch of the search, which is many r²SCAN relaxations and elastic bands, in our DFT code, 6 runs (65 to 217 atoms): 464 to 6,769 s each on 16 vCPUs (AMD EPYC).", "r²SCAN single point, in our DFT code, 6 runs (65 atoms): 14 to 36 s each on 16 vCPUs (AMD EPYC).", "r²SCAN single point, at the higher cutoff and on the finer mesh, in our DFT code, 4 runs (217 atoms): 170 to 450 s each on 16 vCPUs (AMD EPYC, Intel Xeon).", "relaxations in r²SCAN and then in HSE06, in our DFT code, 2 runs (65 atoms): 88 to 235 s each on 16 vCPUs (AMD EPYC).", "elastic bands in r²SCAN and then in HSE06, with their ends' relaxations, in our DFT code, 2 runs (65 atoms): 820 to 1,542 s each on 16 vCPUs (AMD EPYC).", "HSE06 single point, in our DFT code, 2 runs (65 atoms): 110 to 168 s each on 16 vCPUs (AMD EPYC).", "r²SCAN single points that test a closed shell against spin-polarised states, in our DFT code (217 atoms): 354 s on 16 vCPUs (AMD EPYC).", "r²SCAN and HSE06 single points that test a closed shell against spin-polarised states, in our DFT code, 2 runs (65 atoms): 475 to 543 s each on 16 vCPUs (AMD EPYC)."]}